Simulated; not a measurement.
{"formula": "C3H5F6FeN4O3P", "space_group": "P-1", "property": "refractive index and optical absorption", "method": {"name": "r²SCAN+rVV10 by independent particles, moved to HSE06's gap, without excitons, local fields, phonons or spin–orbit coupling", "program": "dft", "known_error": "In our tests on three crystals of molecules or rare-gas atoms the refractive index was 6 to 9% too high, partly because their relaxed cells are denser than the measured ones."}, "notes": ["The onsets rest on HSE06's gap, which is too narrow in such crystals, and leave out excitons, which lower a real edge and so take back much of that error, or reverse it. In our two tests, that gap lay 0.3 and 0.4 eV above the measured edge of absorption.", "Coordinates of k are in the reciprocal axes of the conventional cell.", "The remaining notes are on the crystal's structure and ground state.", "In a crystal of molecules, the gap in r²SCAN+rVV10 was typically 35 to 45% narrower than by G₀W₀ in our tests."], "caution": "Some of these results are doubtful; see the notes after them.", "values": {"refractive_index_at_long_wavelengths": 1.84, "electronic_permittivity": 3.39, "refractive_index_at_589_nm": 1.96, "refractive_index_at_589_nm_by_polarisation": {"nearly perpendicular to the ab plane": 1.73, "nearly perpendicular to the bc plane": 2.05, "at 7° from b": 2.08}, "birefringence_at_long_wavelengths": 0.256, "birefringence_at_589_nm": 0.358, "abbe_number": 8.3, "onset_of_direct_absorption_at_1_per_μm_eV": 3.26, "onset_above_band_gap_eV": 0.02, "onset_of_direct_absorption_at_10_per_μm_eV": 3.29, "direct_absorption_at_589_nm_per_μm": 0, "efficiency_of_an_ideal_solar_cell_0.5_μm_thick_by_direct_absorption_percent": 2.0}, "structure": {"cell": {"a": 7.257, "b": 7.366, "c": 11.902, "alpha": 73.33, "beta": 88.37, "gamma": 61.12}, "sites": [["Fe", "2i", 0.2123, 0.4957, 0.7184], ["C", "2i", 0.3024, 0.3022, 0.9885], ["C", "2i", 0.3609, 0.2199, 0.1149], ["C", "2i", 0.4626, 0.3345, 0.1554], ["P", "1a", 0, 0, 0], ["P", "1f", 0.5, 0, 0.5], ["O", "2i", 0.0222, 0.3224, 0.6137], ["O", "2i", 0.0382, 0.0497, 0.3524], ["O", "2i", 0.4074, 0.596, 0.376], ["N", "2i", 0.0606, 0.7652, 0.6856], ["N", "2i", 0.0968, 0.3839, 0.6653], ["N", "2i", 0.2613, 0.3728, 0.8874], ["N", "2i", 0.4471, 0.4319, 0.6713], ["H", "2i", 0.2173, 0.2422, 0.1553], ["H", "2i", 0.3513, 0.5086, 0.1345], ["H", "2i", 0.3963, 0.6886, 0.8872], ["H", "2i", 0.4698, 0.0442, 0.138], ["H", "2i", 0.5083, 0.2618, 0.2506], ["F", "2i", 0.0171, 0.1185, 0.8661], ["F", "2i", 0.0588, 0.7827, 0.9652], ["F", "2i", 0.2498, 0.9081, 0.037], ["F", "2i", 0.2971, 0.2383, 0.4384], ["F", "2i", 0.3432, 0.9048, 0.5482], ["F", "2i", 0.5006, 0.9384, 0.3799]], "relaxed_in": "r²SCAN+rVV10", "starting_structure": "a measured one from the Crystallography Open Database"}, "ground_state": {"method": "r²SCAN+rVV10", "program": "dft", "energy_above_hull_meV_per_atom": 424, "magnetic_order": "none"}, "notes_on_the_results": {"notes": ["Every transition is moved up by 0.94 eV, which makes the least direct gap 3.26 eV, as in HSE06. That is also its band gap, to within 0.02 eV.", "The transition across r²SCAN+rVV10's least direct gap, at the zone-boundary point k = (0.5, 0.5, 0.5), is weak: its Kane energy 2|p|²/m is 0.20 eV, as a mean over polarisations. That is summed over the 2 transitions within about 0.03 eV of the lowest. The first transition at that point whose mean Kane energy is 1 eV or more lies 0.99 eV higher. But absorption is strong just above that gap, so the transition across the least direct gap doesn't describe the edge.", "Some polarisation reaches 1 per μm at 3.26 eV, but from 3.66 to 3.81 eV none does, and only at 3.89 eV do they all. The first polarisation lies at 15° from b and the last nearly perpendicular to the ab plane, 89° apart. In between, the strongest absorption falls back to 0.01 per μm, at 3.78 eV.", "Up to 10 eV, the mean ε₂, smoothed by 0.1 eV, has 6 peaks, of which the lowest in energy and the most prominent are 3.0 at 3.4 eV, 9.8 at 4.5 eV, 3.3 at 5.8 eV and 1.6 at 7.0 eV.", "A weaker band lies below the main absorption, and the onset at 1 per μm may be either's.", "If this gap lies between the filled and the empty d levels of Fe, HSE06 may overstate it, since in pyrite it sets such levels over 1 eV farther apart than GW does (Zhang and Jiang, 2021, Front. Chem. 9, 747972). The onsets would then be too high, and the index too low.", "The remaining notes are on the crystal's structure and ground state.", "Its volume ends 8% smaller than in the measured structure from which it began. The calculation leaves out thermal and zero-point expansion."]}, "run_times": {"this_property": ["HSE06 single point with band energies (46 atoms, 18 k-points, bands at 9 k-points): 63 s on 32 vCPUs (Intel Xeon).", "r²SCAN+rVV10 single point with independent-particle optics (46 atoms, 32 k-points, 249 bands, k·p interpolation between the k-points): 76 s on 16 vCPUs (Intel Xeon).", "r²SCAN+rVV10 single point with independent-particle optics (46 atoms, 32 k-points, 1 k-point for the optics, 72 empty bands): 64 s on 16 vCPUs (Intel Xeon).", "Together these used 71 vCPU-minutes."]}}